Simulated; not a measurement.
{"formula": "Y2AuAl2", "space_group": "C2/m", "property": "electric field gradients and quadrupole couplings", "method": {"name": "r²SCAN", "program": "dft", "known_error": "These runs use's own PAW data, which differ from the ground state's."}, "notes": ["The gradients are for atoms at rest. Vzz is the tensor's principal value of largest size. A coupling is the size of eQVzz/h, for the isotope's tabulated quadrupole moment Q (Stone, IAEA, INDC(NDS)-0833, 2021). A site's number counts its element's sites in the structure's order.", "Spin–orbit coupling is left out, which can move the gradients at and beside Au. In our tests it moved some heavy elements' by next to nothing, and Bi's in Bi₂Se₃ by over half."], "caution": "Some of these results are doubtful; see the notes after them.", "structure": {"cell": {"a": 10.73, "b": 4.466, "c": 10.667, "beta": 117.58}, "sites": [["Y", "4i", 0.0069, 0, 0.3279], ["Y", "4i", 0.1851, 0, 0.1079], ["Au", "4i", 0.2732, 0, 0.6593], ["Al", "4i", 0.3545, 0, 0.4447], ["Al", "4i", 0.481, 0, 0.1146]], "relaxed_in": "r²SCAN", "starting_structure": "a calculated one from the Alexandria database"}, "values": {"sites": {"Y1": {"Vzz_1e21_V_per_m2": -2.76, "asymmetry": 0.84}, "Y2": {"Vzz_1e21_V_per_m2": 2.6, "asymmetry": 0.7}, "Au": {"Vzz_1e21_V_per_m2": 18.2, "asymmetry": 0.1, "Vzz_axis": "towards a neighbouring Al", "isotope": "197Au", "quadrupole_coupling_size_MHz": 241, "highest_NQR_line_MHz": 121}, "Al1": {"Vzz_1e21_V_per_m2": 1.88, "asymmetry": 0.65, "isotope": "27Al", "quadrupole_coupling_size_MHz": 6.65, "highest_NQR_line_MHz": 1.87}, "Al2": {"Vzz_1e21_V_per_m2": 0.86, "asymmetry": 0.05, "isotope": "27Al", "quadrupole_coupling_size_MHz": 3.04, "highest_NQR_line_MHz": 0.913}}}, "ground_state": {"method": "r²SCAN", "program": "dft", "energy_above_hull_meV_per_atom": 24, "magnetic_order": "none"}, "notes_on_the_results": {"notes": ["By Löwdin's projections in the DFT code, Au's d orbitals hold 9.52 electrons, and dxy + dx²−y² − (dxz + dyz)/2 − dz² is −0.03, with z along the axis of Vzz. These counts move charge from anions to cations, so they compare only between sites with like neighbours, and to about 0.03 electron. A positive imbalance makes Vzz more positive, but uneven p orbitals, which aren't counted, often outweigh it.", "The gradient at Au is less sure than the known error says. Those of linear gold(I) were 11 to 38% too small, and those of square-planar gold(III) up to 1.9 mm/s off, most of all where the measured one is near zero.", "At Y1, Y2, Al1 and Al2, a coarser mesh of k-points may change the gradient by up to a quarter, or by 0.04 × 10²¹ V/m² where it is small.", "Where the asymmetry is near 1, Vzz's sign and axis say little."]}, "run_times": {"this_property": ["r²SCAN single point with electric field gradients (10 atoms, 1,920 k-points): 46 s on 16 vCPUs (Intel Xeon).", "r²SCAN single point with electric field gradients on a coarser k-mesh as a check (10 atoms, 960 k-points): 90 s on 4 vCPUs (Intel Xeon).", "r²SCAN single point (10 atoms, 450 k-points): 11 s on 16 vCPUs (AMD EPYC).", "Together these used 21 vCPU-minutes."]}}